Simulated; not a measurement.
{"formula": "Sc3PtN", "space_group": "Pm-3m", "property": "relaxed structure and formation energy", "method": {"name": "r²SCAN", "program": "dft", "known_error": "On compounds other than oxides and halides in our tests, it missed measured formation enthalpies by 0.06 eV per atom and volumes by 1.6% on average. Its competing phases and elements may have used any of our builds. Put on one zero, their energies agreed within 0.13 meV per atom in nine of ten, but about one magnetic run in fifty ended in another state."}, "notes": ["A learned potential took the relaxation's first steps, and DFT finished it. No distortion of lower symmetry was looked for, except any that an order of spins or orbitals brings, so the crystal may be unstable against one.", "The values with spin–orbit coupling rest on a further run, with no atom moved and the spins started along c. All the others leave it out.", "The hull is built from a list of measured and predicted phases of these elements, in the same method. Most of those were relaxed by a learned potential and then loosely by DFT, which in a few left the potential's cell as it was.", "In our tests the cohesive energies of 22 transition metals missed by 0.4 eV per atom on average, and a compound carries its elements' errors in proportion.", "The states at the Fermi level are averaged over about 0.1 eV.", "The formation energy is relative to hcp Sc (ferromagnetic in r²SCAN, unlike the real metal; the moments lower that metal by about 40 meV per Sc atom), fcc Pt and N₂ molecules.", "Our list of phases has no other structure of this formula, so none was compared."], "caution": "Some of these results are doubtful; see the notes after them.", "values": {"formation_energy_eV_per_atom": -1.407, "energy_above_hull_meV_per_atom": 93, "cohesive_energy_eV_per_atom": 5.92, "band_gap_eV": 0.0, "states_at_fermi_level_per_eV_per_atom": 0.6, "unenhanced_sommerfeld_coefficient_mJ_per_K2_per_mol_of_atoms": 1.42, "density_g_per_cm3": 6.96, "volume_Å3_per_atom": 16.41, "magnetic_order": "ferromagnetic", "kind_of_order_is_decided_in_this_method": true, "net_moment_μB_per_formula_unit": 1.27, "formation_energy_with_spin_orbit_eV_per_atom": -1.409, "band_gap_with_spin_orbit_eV": 0.0, "states_at_fermi_level_with_spin_orbit_per_eV_per_atom": 0.61, "dimensions_of_bonding": 3, "is_polar": false, "nearest_neighbours_Å": {"Sc–N": 2.17, "Sc–Pt": 3.07}, "neighbours": {"Sc": "2 N at 2.17 Å (180° apart), 8 Sc at 3.07 Å and 4 Pt at 3.07 Å", "Pt": "12 Sc at 3.07 Å [cuboctahedron]", "N": "6 Sc at 2.17 Å [NSc₆ octahedron]"}, "lowest_mixture_of_other_formulas": [{"formula": "Sc2Pt", "space_group": "Pnma", "share_of_atoms": 0.6, "formation_energy_eV_per_atom": -1.047, "structure_is_from": "the Materials Project"}, {"formula": "ScN", "space_group": "Fm-3m", "share_of_atoms": 0.4, "formation_energy_eV_per_atom": -2.18, "structure_is_from": "the Materials Project"}], "energy_above_that_mixture_meV_per_atom": 93}, "structure": {"cell": {"a": 4.346}, "sites": [["Sc", "3c", 0, 0.5, 0.5], ["Pt", "1a", 0, 0, 0], ["N", "1b", 0.5, 0.5, 0.5]], "relaxed_in": "r²SCAN", "before_relaxation": {"source": "a calculated one from the Alexandria database", "space_group": "Pm-3m", "cell": {"a": 4.365}, "sites": [["Sc", "3c", 0, 0.5, 0.5], ["Pt", "1a", 0, 0, 0], ["N", "1b", 0.5, 0.5, 0.5]]}}, "notes_on_the_results": {"notes": ["DFT often gives a metal weak moments that the real one lacks, so this one's may not be real."]}, "run_times": {"relaxation_and_ground_state": ["The learned potential PET-MAD, first guess at the structure, which DFT may not use (5 atoms): 13 s on 4 vCPUs (AMD EPYC).", "r²SCAN single point, 11 runs: from 6 s (5 atoms, 500 k-points, light settings) to 35 s (10 atoms, 216 k-points, spin-polarised, light settings) on 4 vCPUs (Intel Xeon), summing to 2.6 min.", "r²SCAN relaxation (5 atoms, 500 k-points, spin-polarised, 5 steps): 10 s on 4 vCPUs (Intel Xeon).", "r²SCAN single point with band energies (5 atoms, 1,024 k-points, bands at 118 k-points, spin-polarised): 19 s on 4 vCPUs (Intel Xeon).", "r²SCAN single point with density of states (5 atoms, 256 k-points, 2,048-point k-mesh for the density of states, spin-polarised): 12 s on 4 vCPUs (Intel Xeon).", "r²SCAN+SOC single point with density of states (5 atoms, 256 k-points, 2,048-point k-mesh for the density of states): 26 s on 16 vCPUs (Intel Xeon).", "Together these used 21 vCPU-minutes."]}}